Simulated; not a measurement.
{"property": "XPS core-level shifts at a defect", "host": "bixbyite Y₂O₃", "formula": "Y2O3", "space_group": "Ia-3", "defect": "Ge on a site of Y next to Si on a site of Y", "symbol": "Ge_Y–Si_Y(+2)", "charge": 2, "series": ["Core-level shifts of Si in bixbyite Y₂O₃", "Core-level shifts of Ge in bixbyite Y₂O₃", "Core-level shifts of the host's atoms around a guest on a site of Y next to Si on a site of Y in bixbyite Y₂O₃"], "method": "Every value is calculated by DFT, and not measured, in the plane-wave PAW program VASP 6.6.1. The cell has 160 sites, on a lattice from r²SCAN in our DFT code, with one mean-value k-point, a cutoff of 410 eV, a finer grid for the density than usual and the PAW files Ge_d_GW, O, Si_GW and Y_sv. The start is the lowest state of this charge in an earlier search of many sites, shapes and spins, in r²SCAN and HSE06. Its relaxation is in the meta-GGA r²SCAN, as a closed shell. That state's bonds, charges and core levels are used to choose at most three atoms, within 5.5 Å of the defect. On that structure, r²SCAN, the screened hybrid HSE06 and the GGA PBEsol give each one's binding energy as the difference of two total energies (ΔSCF), without and with a whole core hole. Its electron leaves the cell, the valence electrons relax, and the atoms and the other core electrons are held. The hole has no spin, and there is no spin–orbit coupling. Such an energy holds a constant of the PAW file, so only its shift is given, from a reference in the same supercell. Our own code aligns each cell with the perfect one by its far atoms' core levels, and takes out the potential of a charged defect's images, as Kumagai and Oba's point charges (Phys. Rev. B 89, 195205) in the crystal's calculated static permittivity. Bader charges are from critic2, with the smooth valence density summed in the whole density's basins, so they can differ from all-electron ones. The warm-ups start from neutral atoms' density, which in a charged cell draws a harmless warning from VASP's mixer (BRMIX).", "definitions": "A positive shift is to a higher binding energy. It's that between two peaks of one sample, with one Fermi level, in the limit of few defects. A defect that moves the Fermi level also moves all the peaks together, which isn't counted. A charged defect's own potential is counted, with no screening by free carriers or by a nearby defect of the other sign. The initial-state part is from the Kohn–Sham core level in the ground state, and the screening part is the rest, which is negative where the electrons screen the hole better than at the reference. The final state is the one that an SCF with a closed shell reached, and there are no satellites, widths or intensities. Few atoms lie beside a dilute defect, so a shift doesn't show that its peak could be seen. A small v is a vacancy.", "lab_check": "This method missed its lab check, whose mark was a mean miss of 25%. On 36 shifts of a host's atom with one or two known bonds changed, r²SCAN's mean miss was 0.63 eV, or 56% of the measured shifts' mean size (59% in HSE06 and 52% in PBEsol). Of the 34 that were measured at 0.3 eV or more, it gave 33 the right sign and 1 almost no shift, but it gave the smaller shift of Si–H in silicon the wrong sign. All are lines of O, C, Si, Ge or As, so no metal's line was checked, and none was measured at a lone defect in a bulk crystal. They are of the same bond at a surface, at an interface or in a film, where its strain, screening and charge differ. Our shift was too large in 13 of the 14 where our defect was charged (mostly O–H), and too small in 15 of the 22 where it was neutral. On 6 shifts between two forms of a guest, mostly in heavily doped or implanted samples, r²SCAN's mean miss was 2.55 eV (89%), with every sign right. Most of that miss is from two shifts in SiO₂ between forms of opposite charge, which it made about 2.5 times too large.", "known_error": "In our tests in r²SCAN, a cell about twice as large moved 35 shifts at 16 charged defects by a mean 0.02 eV (1.5% of their mean size) and at most 0.08, and 12 shifts at 6 neutral ones by a mean 0.04 eV (6%) and at most 0.15, at a deep defect in silicon. A cutoff of 600 eV with harder PAW files for the light elements moved 20 shifts by a mean 0.01 eV (0.7%). Like atoms' core levels in the perfect cells differ by up to 0.04 eV, and mostly by under 0.01, so a shift of under 0.1 eV means little. Searching 61 defects again, with three times the random moves, found a lower state at 7 of their 183 stable charges (4%).", "notes": ["In our tests on a few gas molecules, the frozen core of this PAW file for Si made Si 2p shifts about 10% larger than all-electron ΔSCF's in PySCF with bonds to F or Cl, and about 20% with bonds to O."], "lines": [{"line": "Si 2p", "atom": "Si1", "which": "the defect's own Si", "neighbours_in_r²SCAN": "4 O at 1.66 to 1.69 Å", "Bader_charge_in_r²SCAN_e": 3.18, "against": "the line of Si_Y(+1) in the same crystal", "shift_eV": {"r²SCAN": 0.03, "HSE06": 0.03, "PBEsol": 0.04}, "agreement_between_methods": "The three methods agree that it's within 0.1 eV of zero. They span 0.01 eV.", "parts_in_r²SCAN_eV": {"initial_state": 0.02, "screening": 0.01}, "alignment_and_images_included_in_r²SCAN_eV": 0.18, "reference_sites_in_r²SCAN": [{"neighbours": "4 O at 1.69 Å", "Bader_charge_e": 3.18}]}, {"line": "Ge 2p", "atom": "Ge2", "which": "the defect's own Ge", "neighbours_in_r²SCAN": "4 O at 1.78 to 1.82 Å", "Bader_charge_in_r²SCAN_e": 2.4, "against": "the line of Ge_Y(+1) in the same crystal", "shift_eV": {"r²SCAN": 0.07, "HSE06": 0.06, "PBEsol": 0.08}, "agreement_between_methods": "The three methods agree that it's within 0.1 eV of zero. They span 0.02 eV.", "parts_in_r²SCAN_eV": {"initial_state": 0.04, "screening": 0.03}, "alignment_and_images_included_in_r²SCAN_eV": 0.2, "reference_sites_in_r²SCAN": [{"neighbours": "4 O at 1.82 Å", "Bader_charge_e": 2.39}]}, {"line": "O 1s", "atom": "O7", "which": "the O whose bonds the defect changes most, or one of several such, which is on or near a site of its own, 1.8 Å from the nearest part of the defect", "neighbours_in_r²SCAN": "1 Ge at 1.78 Å and 2 Y at 2.36 to 2.39 Å", "Bader_charge_in_r²SCAN_e": -1.36, "against": "the line of O in the perfect crystal", "shift_eV": {"r²SCAN": 1.09, "HSE06": 1.13, "PBEsol": 1.01}, "agreement_between_methods": "The three methods agree on the sign. They span 0.12 eV, or 11% of their mean size.", "parts_in_r²SCAN_eV": {"initial_state": 1.03, "screening": 0.06}, "alignment_and_images_included_in_r²SCAN_eV": 0.41, "reference_sites_in_r²SCAN": [{"neighbours": "4 Y at 2.25 to 2.33 Å", "Bader_charge_e": -1.47}]}], "structure_in_r²SCAN": {"shape": "One Si lies 0.40 Å from a 6-fold site of Y, with 4 O at 1.66 to 1.69 Å. One Ge lies 0.34 Å from a 6-fold site of Y, with 4 O at 1.78 to 1.82 Å. Those two atoms are 3.83 Å apart. The site of Y that holds Si is of kind 2 of 2, which has 6 O at 2.25 to 2.33 Å in the perfect crystal. The site of Y that holds Ge is of kind 2 of 2, which has 6 O at 2.25 to 2.33 Å in the perfect crystal.", "largest_force_eV_per_Å": 0.03, "triplet_above_the_closed_shell_at_this_structure_and_k_point_eV": 4.36, "nearest_and_most_shifted_atoms": {"columns": "atom, x, y and z (Å from the defect's middle), Bader charge (e), and initial-state shift (eV; Ge 2p, O 1s, Si 2p and Y 3d) from its own site in the perfect crystal, or for one of the defect's own atoms from its reference", "rows": ["Si1 0.041 1.333 -1.375 +3.18 +0.02", "Ge2 -0.041 -1.332 1.375 +2.40 +0.04", "O3 1.206 0.499 -0.526 -1.57 +0.80", "O4 -0.830 2.284 -0.288 -1.60 +1.00", "O5 -0.850 0.301 -2.370 -1.60 +1.04", "O6 1.005 2.287 -2.385 -1.59 +1.09", "O7 -1.349 -0.639 0.381 -1.36 +1.03", "O8 -0.992 -2.516 2.359 -1.41 +1.35", "O9 1.191 -0.434 2.371 -1.38 +1.49", "O10 1.000 -2.439 0.368 -1.41 +1.46", "O11 -1.463 0.392 3.030 -1.42 -0.02", "O12 -1.839 3.092 -2.904 -1.42 -0.20", "Y13 -2.670 -1.314 3.666 +2.21 +0.30", "Y14 -0.069 3.651 -4.027 +2.21 +0.17", "Y15 2.596 -1.298 -1.020 +2.23 +0.63", "Y16 -2.559 1.198 1.326 +2.23 +0.96", "Y17 -2.552 -1.300 -1.544 +2.22 +0.98"]}, "references": {"Ge_Y(+1)": "One Ge lies on a 6-fold site of Y, with 4 O at 1.82 Å. The site of Y that holds Ge is of kind 2 of 2, which has 6 O at 2.25 to 2.33 Å in the perfect crystal.", "Si_Y(+1)": "One Si lies 0.36 Å from a 6-fold site of Y, with 4 O at 1.69 Å. The site of Y that holds Si is of kind 2 of 2, which has 6 O at 2.25 to 2.33 Å in the perfect crystal."}, "primitive_cell_Å": ["5.3045 5.3045 5.3045", "5.3045 -5.3045 -5.3045", "-5.3045 5.3045 -5.3045"], "supercell_matrix": [[-1, 1, 0], [0, -1, 1], [1, 2, 1]], "nearest_image_Å": 15}, "run_times": ["r²SCAN relaxation in VASP, with core levels and a triplet's single point, 3 runs (160 atoms): 1,394 to 2,081 s each on 16 vCPUs (AMD EPYC).", "r²SCAN relaxation of the perfect cell in VASP, with core levels (160 atoms): 748 s on 16 vCPUs (AMD EPYC).", "r²SCAN single point in VASP, and its Bader charges in critic2, 4 runs (160 atoms): 571 to 1,003 s each on 16 vCPUs (AMD EPYC).", "r²SCAN single points without a core hole and with each, in VASP, from a semilocal warm-up, 4 runs (160 atoms): 894 to 1,733 s each on 16 vCPUs (AMD EPYC, Intel Xeon).", "HSE06 single point without a core hole, in VASP, from a semilocal warm-up, 4 runs (160 atoms): 3,365 to 5,679 s each on 16 vCPUs (AMD EPYC, Intel Xeon).", "HSE06 single point with a core hole, in VASP, from a semilocal warm-up, 6 runs (160 atoms): 2,953 to 4,735 s each on 16 vCPUs (AMD EPYC, Intel Xeon).", "PBEsol single points without a core hole and with each, in VASP, from a semilocal warm-up, 4 runs (160 atoms): 345 to 1,115 s each on 16 vCPUs (AMD EPYC, Intel Xeon).", "PBEsol single point without a core hole, in VASP, from a semilocal warm-up (160 atoms): 372 s on 16 vCPUs (AMD EPYC)."]}